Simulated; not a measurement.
{"formula": "C17H15N3O4S", "space_group": "P-1", "property": "point defect", "of": {"defect": "C vacancy", "site": ["C", "2i", 0.2077, 0.7996, 0.9095]}, "method": {"name": "r²SCAN+rVV10 supercell at one k-point, searched from several starting structures in PBEsol, corrected for its size, and set against HSE06's band edges", "program": "VASP 6.6.1, with our DFT code for the band edges and the permittivity, and pydefect 0.10.1 for the correction"}, "notes": ["Only the nearest neighbours are listed, so longer bonds may be left out.", "The remaining notes are on the crystal's structure and ground state.", "In a crystal of molecules, the gap in r²SCAN+rVV10 was typically 35 to 45% narrower than by G₀W₀ in our tests."], "caution": "Some of these results are doubtful; see the notes after them.", "structure": {"cell": {"a": 7.159, "b": 9.186, "c": 12.96, "alpha": 67.66, "beta": 85.75, "gamma": 73.79}, "sites": [["C", "2i", 0.0143, 0.2734, 0.2995], ["C", "2i", 0.0929, 0.1124, 0.3527], ["C", "2i", 0.0783, 0.6198, 0.643], ["C", "2i", 0.185, 0, 0.2951], ["C", "2i", 0.2084, 0.3857, 0.6145], ["C", "2i", 0.2077, 0.7996, 0.9095], ["C", "2i", 0.2216, 0.5253, 0.5205], ["C", "2i", 0.2678, 0.3507, 0.9862], ["C", "2i", 0.2791, 0.2278, 0.6157], ["C", "2i", 0.2791, 0.288, 0.9029], ["C", "2i", 0.3124, 0.5082, 0.4256], ["C", "2i", 0.3692, 0.2118, 0.521], ["C", "2i", 0.3862, 0.3494, 0.4293], ["C", "2i", 0.3794, 0.8345, 0.058], ["C", "2i", 0.3865, 0.7719, 0.9745], ["C", "2i", 0.4346, 0.3198, 0.0474], ["C", "2i", 0.4548, 0.1936, 0.8809], ["H", "2i", 0.0911, 0.0599, 0.4432], ["H", "2i", 0.0224, 0.3278, 0.2099], ["H", "2i", 0.1035, 0.9101, 0.3084], ["H", "2i", 0.0794, 0.872, 0.9357], ["H", "2i", 0.1303, 0.4222, 1.0033], ["H", "2i", 0.1931, 0.0658, 0.2056], ["H", "2i", 0.2243, 0.8611, 0.8202], ["H", "2i", 0.185, 0.682, 0.9205], ["H", "2i", 0.2649, 0.121, 0.686], ["H", "2i", 0.3314, 0.9297, 0.3307], ["H", "2i", 0.2413, 0.9056, 0.0756], ["H", "2i", 0.3274, 0.6122, 0.3528], ["H", "2i", 0.4274, 0.0916, 0.5186], ["H", "2i", 0.427, 0.3693, 0.1118], ["H", "2i", 0.4622, 0.1426, 0.8173], ["O", "2i", 0.0534, 0.183, 0.8153], ["O", "2i", 0.0922, 0.57, 0.1395], ["O", "2i", 0.4582, 0.8161, 0.6654], ["O", "2i", 0.4779, 0.5575, 0.7422], ["N", "2i", 0.1145, 0.4475, 0.6928], ["N", "2i", 0.1403, 0.6659, 0.541], ["N", "2i", 0.49, 0.3236, 0.3341], ["S", "2i", 0.0689, 0.3296, 0.8248]], "relaxed_in": "r²SCAN+rVV10", "starting_structure": "a measured one from the Crystallography Open Database"}, "values": {"stable_charges": null, "transition_levels": null, "formation_energy_with_fermi_level_at_valence_band_top_eV": null, "formation_energy_with_fermi_level_in_mid_gap_eV": null}, "ground_state": {"method": "r²SCAN+rVV10", "program": "our DFT code", "energy_above_hull_meV_per_atom": 319, "magnetic_order": "none"}, "notes_on_the_results": {"notes": ["Charges from +2 to −2 were calculated, in a supercell of 160 atoms whose images lie 9.9 Å apart. There, at one mean-value k-point, away from Γ, VASP relaxed 15 defect structures with PBEsol, and then, with r²SCAN+rVV10, the best at each charge that the defect held. A relaxation stops, often at its first step in the second functional, once it is predicted to gain under 4 meV more in the first or 8 meV in the second, and that gain is counted. One that runs out of steps may have up to 50 meV left. The size correction (after Kumagai and Oba) uses a static permittivity of 2.9 to 4.4 by axis. Of two sites it is on the one that is lowest at a charge of 0, by 0.18 eV in PBEsol. Its other charges were started only there, and on another site its levels may differ. Of the 17 sites that C has, only three were calculated.", "The band edges are HSE06's, by our DFT code, 2.9 eV apart. Aligned by the mean electrostatic potential, HSE06's valence-band top lies 0.32 eV below r²SCAN+rVV10's, and its conduction-band bottom 0.43 eV above r²SCAN+rVV10's, whose gap is 2.18 eV with the supercell's settings. Unless it is said below, a deep level stays put while those edges move, so its depth changes by that edge's shift.", "The defect's levels aren't settled, since at a charge of +2 the whole cell rearranged. Started from the same rearrangement, the perfect supercell gains nothing that matters in PBEsol, so the rearrangement is the defect's own, and reaches too far for this cell.", "The study goes on without counting those runs of the defect, so none of the numbers below is settled. That leaves no calculated state at a charge of +2, though one there may be stable. It may lie far lower, so any formation energy below may be far too high, and any charge beyond those that were calculated is a guess. The states that are counted give no level in the gap.", "At a charge of 0, one H atom nearby moves 1.6 Å, into the empty site, and then has 1 H at 0.71 Å, while one other H atom moves 1.1 Å, and 4 atoms have between them formed 1 H–H bond of 0.71 Å and 1 C–H bond of 1.08 Å.", "Formation energy, not settled: 0.83 eV with the Fermi level in mid-gap (0.83 eV at the valence-band top and 0.83 eV at the conduction-band bottom), with a chemical potential, counted from the element at 0 K, of 0.00 eV for C, in equilibrium with elemental C, solid H₂O from the Materials Project and solid (NH₄)₂CO₃·H₂O from OQMD. By these energies the crystal can't form from H₂, N₂ and O₂ at 1000 K and 1 bar (−0.71 eV for H, −1.03 eV for N and −1.10 eV for O), so, of the growths that its competing phases allow, the one that needs the least of those gases is taken, whether or not it is the best. These energies put the crystal 319 meV per atom above its competing phases of other formulas, so it is taken as level with them, which narrows the chemical potentials' range or fixes them.", "At a charge of +2 at least one starting structure didn't settle, or rearranged the whole cell, and is left out. It didn't settle on every site, so a lower one may have been missed.", "The remaining notes are on the crystal's structure and ground state.", "Its volume ends 9% smaller than in the measured structure from which it began. The calculation leaves out thermal and zero-point expansion."], "on_the_method": {"known_error": "This sort of defect wasn't checked systematically, but donors' levels deeper than 0.1 eV were 0.4 eV from measured ones on average, and anion vacancies' 0.6 eV; formation energies were 0.5 eV off for Schottky and Frenkel pairs, nearly all in halides, and a like calculation of neutral oxygen vacancies was 0.8 eV off."}}, "run_times": {"this_property": ["Our DFT code, r²SCAN single point, 2 runs (80 atoms): 23 s (18 k-points) and 38 s (64 k-points) on 16 vCPUs (Intel Xeon).", "Our DFT code, r²SCAN single point with band energies, 4 runs (80 atoms): from 25 s (24 k-points, bands at 4 k-points) to 46 s (18 k-points, bands at 15 k-points) on 16 vCPUs (Intel Xeon), summing to 2.5 min.", "Our DFT code, HSE06 single point with band energies (80 atoms, 12 k-points, bands at 2 k-points): 5.9 min on 32 vCPUs (Intel Xeon).", "Our DFT code, r²SCAN DFPT Γ-point phonons, permittivity and Born charges with their ground state (80 atoms, 24 k-points, further k-points of its own for the field's response): 11 min on 16 vCPUs (Intel Xeon).", "pydefect, finite-size charge corrections, 14 runs: 2 to 4 s each on 4 vCPUs (AMD EPYC), summing to 47 s.", "Its runs, timed or not, include those on the perfect crystal, and any on an element, but not those behind its hull of competing phases."]}}